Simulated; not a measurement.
{"formula": "CrNi2Pd", "space_group": "P4/mmm", "property": "plasma frequency and Fermi velocity", "method": {"name": "r²SCAN", "program": "The DFT code and BoltzTraP2 26.3.1", "known_error": "In our tests on 28 metals, its plasma frequencies missed the measured ones by 13% in the median and were mostly too high, most of all in the magnets Fe and FeSn, at 1.7 and 2.6 times the measured."}, "notes": ["BoltzTraP2 interpolated the bands from 1183 irreducible k-points. The sums over the Fermi surface are at 300 K, without spin–orbit coupling. The plasma frequency is Drude's, unscreened. All electrons are taken to have one mean free path λ, which isn't calculated. Correlations that make electrons heavier are left out.", "These are the figures of the magnetic order that is given, and can change much with that order.", "The remaining notes are on the crystal's structure and ground state.", "r²SCAN puts the magnetic metals Cr, Fe and Co too low in energy beside many of their compounds, so one that has been made can seem unstable, most of all where that element is among its competing phases.", "r²SCAN can give a metal moments that are too large, or that the real one lacks, and can choose the wrong order."], "values": {"plasma_frequency_eV": 3.88, "rms_fermi_velocity_1e5_m_per_s": 3.06, "resistivity_times_mean_free_path_1e-16_ohm_m2": 11.2, "lowest_plasma_frequency_eV": 3.05, "highest_plasma_frequency_eV": 4.23, "resistivity_times_mean_free_path_along_best_axis_1e-16_ohm_m2": 9.93, "resistivity_times_mean_free_path_along_worst_axis_1e-16_ohm_m2": 14.8, "spin_polarisation_of_current_percent": -24}, "structure": {"cell": {"a": 2.595, "c": 7.298}, "sites": [["Cr", "1a", 0, 0, 0], ["Ni", "2h", 0.5, 0.5, 0.2411], ["Pd", "1b", 0, 0, 0.5]], "relaxed_in": "r²SCAN", "starting_structure": "a calculated one from the Alexandria database"}, "ground_state": {"method": "r²SCAN", "program": "dft", "energy_above_hull_meV_per_atom": 98, "magnetic_order": "ferrimagnetic"}, "notes_on_the_results": {"notes": ["The plasma frequency is 4.23 eV in the ab plane and 3.05 along c, with a root mean square of 3.88.", "The resistivity times λ is 9.93 × 10⁻¹⁶ Ω m² in the ab plane and 14.8 along c, with a harmonic mean of 11.2.", "The mean plasma frequency is 2.39 eV for the majority spin and 3.05 eV for the minority spin, which add in squares. In these sums the two spins have 0.22 and 0.54 states per eV and atom, with root-mean-square velocities of 3.53 and 2.85 × 10⁵ m/s. With one relaxation time, the current's spin polarisation is 24%, in favour of the minority spin."]}, "run_times": {"this_property": ["r²SCAN single point with band energies, 9 runs (8 atoms, 1,125 k-points, spin-polarised): from 12 s (bands at 394 k-points) to 41 s (bands at 320 k-points) on 16 vCPUs, summing to 3.5 min.", "BoltzTraP2, band interpolation and Boltzmann transport, 4 runs (8 atoms, 17 bands): from 5 s (87 irreducible k-points) to 16 s (1,183 irreducible k-points) on 4 vCPUs (AMD EPYC), summing to 35 s.", "Together these used 58 vCPU-minutes."]}}